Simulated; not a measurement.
{"formula": "Zn2V3O8", "space_group": "C2/m", "property": "dielectric response", "method": {"name": "r²SCAN+U (U = 1 eV on V) finite displacements for the vibrations and the Born charges, by forces and Berry phases, and HSE06 perturbation theory for the electronic permittivity, at 0 K, in its magnetic order and averaged over that order's domains", "program": "dft", "known_error": "In our tests of this method on magnetic insulators in which HSE06 gave a value, most of them with a U, the electronic permittivity was typically 5% from the measured one (12 crystals, whose mean errors reached 10%), and the static one typically 7% (15, many measured at room temperature, whose mean errors reached 21%)."}, "notes": ["Perturbation theory here doesn't take r²SCAN with spin, so the electronic permittivity is HSE06's, on the same structure.", "The indices and the reflectance, at normal incidence, hold well below the gap and above the vibrations, and the polarisability is by Clausius and Mossotti's relation. A single permittivity is a mean over directions, and the single index and the reflectance follow from the mean electronic permittivity. The principal indices are listed lowest first, and the birefringence is their spread.", "Tensors have x along a and y in the plane of a and b, and a Born tensor is that of the atom at its site's listed position, with a row for each direction of the field. An element's sites are numbered in the structure's order.", "The listed frequencies are harmonic, at Γ and transverse, with each degenerate set given once. Stability away from Γ wasn't calculated.", "The remaining notes are on the crystal's structure and ground state.", "r²SCAN+U can choose the wrong magnetic order, or give one to a crystal that really has none.", "A U can give moments to a compound with one d electron that really has none, as it does the metal SrVO₃, and VO₂, whose ions really pair."], "caution": "Some of these results are doubtful; see the notes after them.", "structure": {"cell": {"a": 9.859, "b": 5.848, "c": 4.905, "beta": 102.15}, "sites": [["Zn", "4i", 0.2892, 0, 0.9081], ["V", "2a", 0, 0, 0], ["V", "4h", 0, 0.2655, 0.5], ["O", "4i", 0.0997, 0, 0.356], ["O", "4i", 0.3948, 0, 0.6152], ["O", "8j", 0.1189, 0.2281, 0.8552]], "relaxed_in": "r²SCAN+U (U = 1 eV on V)", "starting_structure": "a calculated one from the Alexandria database"}, "values": {"static_permittivity": 37.4, "electronic_permittivity": 5.13, "ionic_permittivity": 32.2, "refractive_index": 2.26, "principal_refractive_indices": [2.017, 2.307, 2.449], "birefringence": 0.431, "reflectance_below_the_gap": 0.15, "electronic_polarisability_Å3_per_formula_unit": 19.1, "static_permittivity_tensor": [[15.7, 0, 10.8], [0, 25.1, 0], [10.8, 0, 71.3]], "electronic_permittivity_tensor": [[4.07, 0, 0.07], [0, 5.32, 0], [0.07, 0, 5.99]], "born_charges_e": [{"site": "Zn", "mean": 2.6, "tensor": [[3.05, 0, 0.19], [0, 2.31, 0], [0.56, 0, 2.44]]}, {"site": "V1", "mean": 4.98, "tensor": [[3.08, 0, -1.37], [0, 3.99, 0], [-0.69, 0, 7.87]]}, {"site": "V2", "mean": 4.97, "tensor": [[2.59, 0, 0.83], [0, 5.94, 0], [0.51, 0, 6.38]]}, {"site": "O1", "mean": -2.58, "tensor": [[-1.32, 0, 0.19], [0, -2.5, 0], [0.04, 0, -3.93]]}, {"site": "O2", "mean": -2.34, "tensor": [[-1.78, 0, 0.53], [0, -3.37, 0], [0.66, 0, -1.86]]}, {"site": "O3", "mean": -2.57, "tensor": [[-2.04, -0.27, -0.53], [-0.19, -2.19, 0.69], [-0.71, 0.37, -3.48]]}], "infrared_active_frequencies_cm-1": [131, 151, 160, 206, 248, 257, 294, 315, 356, 375, 427, 448, 479, 482, 505, 627, 633, 701], "permittivity_that_each_adds": [15.8, 0.18, 0.8, 0.9, 0.02, 5.4, 4.94, 0.9, 0.72, 0.12, 0.45, 0.15, 0.0, 1.03, 0.39, 0.09, 0.23, 0.15], "other_optical_frequencies_cm-1": [127, 132, 183, 208, 233, 254, 300, 374, 386, 409, 424, 444, 483, 541, 593, 621, 694, 723], "highest_polar_longitudinal_frequency_cm-1": 825}, "ground_state": {"method": "r²SCAN+U", "program": "dft", "energy_above_hull_meV_per_atom": 46, "magnetic_order": "antiferromagnetic"}, "notes_on_the_results": {"notes": ["Of the 32.2 that the ions add to the mean permittivity, 15.8 comes from the vibration at 131 cm⁻¹ (kinetic energy 47% V, 28% O and 25% Zn), 5.40 from that at 257 cm⁻¹ (67% O, 18% Zn and 15% V) and 4.94 from that at 294 cm⁻¹ (71% O and 29% V). The polar vibrations' mean frequency, weighted by what each adds and taken over inverse squares, is 168 cm⁻¹.", "The lowest optical vibration's kinetic energy is 96% Zn, and the highest one's 95% O.", "Where the gap without exact exchange is narrow or closed, as it is here, HSE06's electronic permittivity can be far off.", "The structure's symmetry forbids piezoelectricity.", "For comparison, the crystal was relaxed again and calculated wholly in PBEsol, with a U of 2.4 eV on V. Its volume there is 0.5% smaller. Its gap on the k-mesh is then 1.03 eV. That gives a mean electronic permittivity of 6.69 and a static one of 35.6, with the lowest vibration at 125 cm⁻¹. That relaxation, and any run in PBEsol with phonons or Berry phases, count in this record's times, but not in its values.", "The remaining notes are on the crystal's structure and ground state.", "Another structure of this formula, one from the Materials Project in space group P31c, lies 18 meV per atom below the crystal."]}, "run_times": {"this_property": ["r²SCAN+U finite-difference Γ-point phonons with their ground state (26 atoms, 80 k-points, spin-polarised): 13 min on 16 vCPUs (AMD EPYC).", "r²SCAN+U single point with Berry-phase polarisation, 40 runs (26 atoms, 224 k-points, spin-polarised): 48 s to 7.6 min each on 16 vCPUs, summing to 76 min.", "HSE06 single point (26 atoms, 32 k-points, spin-polarised): 7.7 min on 16 vCPUs (AMD EPYC).", "HSE06 DFPT permittivity and Born charges with their ground state (26 atoms, 32 k-points, further k-points of its own for the field's response, spin-polarised): 24 min on 32 vCPUs (Intel Xeon).", "PBEsol+U single point, 2 runs (26 atoms, 32 k-points, spin-polarised): 22 to 29 s each on 4 vCPUs (AMD EPYC).", "PBEsol+U single point (26 atoms, 160 k-points, spin-polarised): 28 s on 16 vCPUs (AMD EPYC).", "PBEsol+U search for the lowest filling of the orbitals (26 atoms, 12 k-points, spin-polarised, light settings): 2.3 min on 4 vCPUs (AMD EPYC).", "PBEsol+U relaxation (26 atoms, 32 k-points, spin-polarised, 7 steps): 16 s on 16 vCPUs (AMD EPYC).", "PBEsol+U single point with band energies, 3 runs (26 atoms, 160 k-points, spin-polarised): from 25 s (bands at 15 k-points) to 37 s (bands at 143 k-points) on 16 vCPUs (AMD EPYC), summing to 90 s.", "PBEsol+U DFPT Γ-point phonons, permittivity and Born charges with their ground state (26 atoms, 80 k-points, further k-points of its own for the field's response, spin-polarised): 2.4 min on 16 vCPUs (AMD EPYC).", "Together these used 40 vCPU-hours."]}}